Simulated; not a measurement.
{"formula": "Li2TlVSe4", "space_group": "I-42m", "property": "relaxed structure and formation energy", "method": {"name": "r²SCAN+rVV10", "program": "our DFT code"}, "notes": ["A learned potential took the relaxation's first steps, and DFT finished it. No distortion of lower symmetry was looked for, except any that an order of spins or orbitals brings, so the crystal may be unstable against one.", "The values with spin–orbit coupling rest on a further run, with no atom moved. All the others leave it out. In our tests on six compounds, our DFT code and VASP differed by 0.01 eV per atom on average in the coupling's effect on the formation energy.", "The hull is built from a list of measured and predicted phases of these elements, in the same method. Most of those were relaxed by a learned potential and then loosely by DFT, which in a few left the potential's cell as it was.", "In our tests the cohesive energies of 22 transition metals missed by 0.4 eV per atom on average, and a compound carries its elements' errors in proportion.", "Without spin–orbit coupling, which lowers free atoms of Tl, Pb, Bi and Po, the cohesive energy is too high.", "The formation energy is relative to bcc Li, hcp Tl, bcc V and trigonal Se.", "Our list of phases has no other structure of this formula, so none was compared.", "Without spin–orbit coupling, a narrow gap in r²SCAN+rVV10 of a compound of Sb, Te, Hg or Tl can be too wide as well as too narrow."], "structure": {"cell": {"a": 6.881, "c": 8.407}, "sites": [["Li", "4d", 0, 0.5, 0.25], ["Tl", "2a", 0, 0, 0], ["V", "2b", 0, 0, 0.5], ["Se", "8i", 0.1905, 0.1905, 0.3425]], "relaxed_in": "r²SCAN+rVV10", "before_relaxation": {"source": "a calculated one from the Alexandria database", "space_group": "I-42m", "cell": {"a": 6.931, "c": 8.648}, "sites": [["Li", "4d", 0, 0.5, 0.25], ["Tl", "2a", 0, 0, 0], ["V", "2b", 0, 0, 0.5], ["Se", "8i", 0.1902, 0.1902, 0.3443]]}}, "values": {"formation_energy_eV_per_atom": -0.898, "energy_above_hull_meV_per_atom": 62, "cohesive_energy_eV_per_atom": 3.56, "band_gap_eV": 0.84, "gap_is_direct": false, "least_direct_gap_eV": 0.94, "density_g_per_cm3": 4.88, "volume_Å3_per_atom": 24.88, "magnetic_order": "none", "formation_energy_with_spin_orbit_eV_per_atom": -0.879, "band_gap_with_spin_orbit_eV": 0.83, "least_direct_gap_with_spin_orbit_eV": 0.91, "dimensions_of_bonding": 3, "is_polar": false, "nearest_neighbours_Å": {"V–Se": 2.28, "Li–Se": 2.62, "Tl–Se": 3.29}, "neighbours": {"Li": "4 Se at 2.62 Å [LiSe₄, with angles of 95 and 145°]", "Tl": "8 Se (4 at 3.29 and 4 at 3.42 Å) [TlSe₈ triangular dodecahedron]", "V": "4 Se at 2.28 Å [VSe₄ tetrahedron]", "Se": "1 V at 2.28 Å, 2 Li at 2.62 Å and 2 Tl at 3.29 and 3.42 Å"}, "lowest_mixture_of_other_formulas": [{"formula": "Tl3VSe4", "space_group": "I-43m", "share_of_atoms": 0.333, "formation_energy_eV_per_atom": -0.632, "structure_is_from": "the Materials Project"}, {"formula": "Li2Se", "space_group": "Fm-3m", "share_of_atoms": 0.312, "formation_energy_eV_per_atom": -1.42, "structure_is_from": "the Materials Project"}, {"formula": "LiV2Se4", "space_group": "C2/m", "share_of_atoms": 0.292, "formation_energy_eV_per_atom": -1.047, "structure_is_by_analogy": true}, {"formula": "Se", "share_of_atoms": 0.062}], "energy_above_that_mixture_meV_per_atom": 62}, "notes_on_the_results": {"notes": ["Through its 4 Se, Li shares edges with 4 Tl, and corners with 4 Li (Li–Se–Li 137°) and 4 V. Through its 8 Se, Tl shares edges with 8 Li and 2 V, and corners with 8 Tl and 4 V. Through its 4 Se, V shares edges with 2 Tl, and corners with 8 Li and 4 Tl.", "No lower state came from starting with parallel spins.", "The band gap is indirect, from the zone-boundary point k = (0.5, 0, 0.5) to the zone-boundary point k = (0, 0, 1). The least direct gap lies at the zone-boundary point k = (0.5, 0, 0.5). Here k is in the reciprocal axes of the conventional cell."], "on_the_method": {"known_error": "On compounds with a large volume per atom in our tests, it missed measured formation enthalpies by 0.06 eV per atom and volumes by 1.7% on average. Its competing phases and elements may have used any of our builds. Put on one zero, their energies agreed within 0.13 meV per atom in nine of ten, but about one magnetic run in fifty ended in another state."}}, "run_times": {"relaxation_and_ground_state": ["The learned potential PET-OMat, first guess at the structure, which DFT may not use (8 atoms): 10 s on 4 vCPUs (AMD EPYC).", "Our DFT code, r²SCAN+rVV10 single point, 5 runs (8 atoms): from 6 s (75 k-points) to 20 s (75 k-points, spin-polarised) on 4 vCPUs (Intel Xeon), summing to 64 s.", "Our DFT code, r²SCAN+rVV10 relaxation (8 atoms, 5×5×5 k-mesh, 6 steps): 24 s on 4 vCPUs (Intel Xeon).", "Our DFT code, r²SCAN+rVV10 relaxation (8 atoms, 192 k-points, 2 steps): 10 s on 16 vCPUs (Intel Xeon).", "Our DFT code, r²SCAN+rVV10 single point with band energies, 2 runs (8 atoms, 5×5×5 k-mesh): 10 s (bands at 8 k-points) and 17 s (bands at 67 k-points) on 4 vCPUs (Intel Xeon).", "Our DFT code, r²SCAN+rVV10+SOC single point with band energies (8 atoms, 75 k-points, bands at 7 k-points): 14 s on 16 vCPUs (Intel Xeon).", "Together these used 15 vCPU-minutes."]}}